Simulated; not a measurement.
{"formula": "KYCu2O4", "space_group": "P4/mmm", "property": "altermagnetism and spin splitting", "method": {"name": "r²SCAN+U (U = 3 eV on Cu)", "program": "dft", "known_error": "Its classing of a given order agreed with a second analysis for all 137 antiferromagnets in our tests, so it is as sure as the calculated order and structure."}, "notes": ["The remaining notes are on the crystal's structure and ground state.", "In our tests on ten oxides and oxychlorides of divalent Cu, the gap in r²SCAN with a U missed measured ones by 0.4 eV on average, and was from 1.0 too narrow to 0.4 too wide.", "r²SCAN+U can choose the wrong magnetic order, or give one to a crystal that really has none."], "values": {"is_altermagnet": false, "largest_spin_moment_within_a_sphere_μB": 0.55}, "structure": {"cell": {"a": 3.857, "c": 7.016}, "sites": [["K", "1a", 0, 0, 0], ["Y", "1b", 0, 0, 0.5], ["Cu", "2h", 0.5, 0.5, 0.2775], ["O", "4i", 0, 0.5, 0.2979]], "relaxed_in": "r²SCAN+U (U = 3 eV on Cu)", "starting_structure": "a calculated one from the Materials Project"}, "ground_state": {"method": "r²SCAN+U", "program": "dft", "energy_above_hull_meV_per_atom": 12, "magnetic_order": "antiferromagnetic"}, "notes_on_the_results": {"notes": ["In the calculated order, spins are opposed in all of the Cu–Cu pairs at 3.12 Å and in all at 3.86 Å. The real crystal's pattern can be another.", "It isn't an altermagnet, since a translation takes one spin's atoms to the other's, which makes the two spins' bands the same at every k-point. None of the orders that were searched is one."]}}